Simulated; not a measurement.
{"formula": "LaYS3", "space_group": "P2_1/m", "property": "surface energy and band edges", "of": {"face": "(0 0 1)", "terminations": ["La, with S at 0.58 Å beneath it as cut", "S, with Y at 0.23 Å beneath it as cut"]}, "method": {"name": "r²SCAN on a slab, with HSE06 for the band edges that are marked so", "program": "dft", "known_error": "In our tests on ten faces, ionisation energies were on average 0.4 eV off in HSE06 and 0.8 in r²SCAN, and up to 1.1 and 1.7 too low (MgO), and seven faces' affinities 0.3 and 0.4 eV off on average, and up to 0.9 and 1.2; the surface energy is untested."}, "notes": ["The cut breaks 8.9 La–S (2.97 to 3.37 Å) and 6.7 Y–S (2.73 to 2.97 Å) bonds per nm², for the two new faces together.", "The slab's two sides differ, so its energy and stress are their means, and any pair of numbers is in the order of the terminations.", "The slab is bare and stoichiometric. A learned potential (PET-OMat) chose its cut and starting positions, from which r²SCAN relaxed it, with its middle held. A reconstruction may have been missed.", "The remaining notes are on the crystal's structure and ground state.", "The gap in r²SCAN is typically 20 to 30% too narrow, by our tests."], "structure": {"cell": {"a": 11.136, "b": 4.028, "c": 21.773, "beta": 101.27}, "sites": [["La", "2e", 0.0912, 0.25, 0.364], ["La", "2e", 0.1998, 0.25, 0.0369], ["La", "2e", 0.309, 0.25, 0.2332], ["La", "2e", 0.698, 0.25, 0.2668], ["Y", "2e", 0.03, 0.25, 0.8502], ["Y", "2e", 0.1799, 0.25, 0.5462], ["Y", "2e", 0.4469, 0.25, 0.9165], ["Y", "2e", 0.523, 0.25, 0.5876], ["S", "2e", 0.0372, 0.25, 0.2297], ["S", "2e", 0.1249, 0.25, 0.663], ["S", "2e", 0.255, 0.25, 0.8233], ["S", "2e", 0.3636, 0.25, 0.4644], ["S", "2e", 0.453, 0.25, 0.134], ["S", "2e", 0.4935, 0.25, 0.7202], ["S", "2e", 0.6438, 0.25, 0.0137], ["S", "2e", 0.6575, 0.25, 0.4016], ["S", "2e", 0.7484, 0.25, 0.6732], ["S", "2e", 0.795, 0.25, 0.8649], ["S", "2e", 0.914, 0.25, 0.5363], ["S", "2e", 0.9423, 0.25, 0.0565]], "relaxed_in": "r²SCAN", "starting_structure": "a calculated one from the Materials Project", "slab": {"atoms": 80, "thickness_A": 42.7, "surface_cell": {"a": 4.03, "b": 11.14, "gamma": 90.0}}}, "values": {"mean_surface_energy_J_per_m2": 0.65, "ionisation_energy_eV": [4.81, 5.28], "electron_affinity_eV": [3.7, 4.17], "ionisation_energy_hse06_eV": [5.13, 5.58], "electron_affinity_hse06_eV": [3.59, 4.04], "mean_tensile_surface_stress_averaged_over_directions_N_per_m": 0.7, "outer_atoms_move_out_from_slab_middle_A": [{"La": -0.33}, {"S": 0.03}]}, "ground_state": {"method": "r²SCAN", "program": "dft", "energy_above_hull_meV_per_atom": 0, "magnetic_order": "none"}, "run_times": {"this_property": ["The learned potential PET-OMat, first guess at the structure, which DFT may not use (40 atoms): 7 s on 4 vCPUs (AMD EPYC).", "The learned potential PET-OMat, screening and relaxations of candidate slabs, 4 runs (at most 128 atoms): from 88 s (1 face) to 12 min (14 faces) on 16 vCPUs, summing to 18 min.", "r²SCAN single point, 11 runs: from 6 s (40 atoms, 15 k-points) to 68 s (80 atoms, 14 k-points, cell with vacuum) on 16 vCPUs (AMD EPYC), summing to 6.1 min.", "r²SCAN single point, 3 runs (40 atoms, cell with vacuum): from 26 s to 32 s (both of those: 4 k-points) on 4 vCPUs (AMD EPYC), summing to 87 s.", "r²SCAN relaxation in a fixed cell, 6 runs (cell with vacuum): from 21 s (40 atoms, 4 k-points, 5 steps) to 1.8 min (80 atoms, 12 k-points, 6 steps) on 16 vCPUs (AMD EPYC), summing to 5.8 min.", "r²SCAN single point with band energies, 4 runs: from 12 s (40 atoms, 21 k-points, bands at 1 k-point) to 2.5 min (80 atoms, 10 k-points, bands at 21 k-points, cell with vacuum) on 16 vCPUs (AMD EPYC), summing to 6.2 min.", "r²SCAN single point with band energies (40 atoms, 10 k-points, bands at 1 k-point): 25 s on 4 vCPUs (AMD EPYC).", "HSE06 single point (40 atoms, 6 k-points): 30 s on 32 vCPUs (AMD EPYC).", "HSE06 single point, 3 runs (40 atoms, cell with vacuum): from 89 s to 1.7 min (both of those: 4 k-points) on 16 vCPUs (AMD EPYC), summing to 4.8 min.", "Together these used 11 vCPU-hours.", "These runs were for 3 cuts of its faces together."]}}